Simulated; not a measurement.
{"formula": "ZnGeSb2", "space_group": "I-42d", "property": "Seebeck coefficient against doping and temperature", "of": {"carriers": "holes"}, "method": {"name": "Boltzmann equation at a constant relaxation time, on r²SCAN's bands with spin–orbit coupling and without rVV10", "program": "The DFT code and BoltzTraP2 26.3.1", "known_error": "In our tests on six undoped semimetals at 300 K, it had the wrong sign in four, and missed the measured coefficients by 9 to 177 μV/K. In later tests with the DFT code on ScAs and WSi₂, whose bands overlap by over 1 eV, it had the right signs, and missed their small coefficients by up to 7 μV/K. In our tests on 18 doped crystals with gaps under 1 eV in r²SCAN, it missed 76 measured coefficients by 24 μV/K in the median, and nine in ten by under 100."}, "notes": ["The undoped values hang on the gap, and the coefficient above all on the assumption that electrons and holes have the same relaxation time.", "Each mass is that of one parabolic band with as many holes and the same conductivity or Seebeck coefficient. Those are of the holes alone, and count the undoped crystal's own among them.", "The values without an axis are for grains of all orientations side by side.", "While one sign of carrier conducts, the coefficient depends on how the relaxation time changes with energy, and not on its length. The second set of values has scattering in proportion to the density of states, which in doped crystals missed measurements by more, nearly always falling short, and sometimes had the wrong sign.", "Doping only moves the Fermi level in the static crystal's bands, which is crude at 10²¹ per cm³. Phonon drag and polarons are left out, and whether the crystal can be so doped or so heated isn't calculated.", "The remaining notes are on the crystal's structure and ground state.", "With spin–orbit coupling a gap in r²SCAN+rVV10 is usually too narrow, so it needn't be nearer the real one than the gap without."], "caution": "Some of these results are doubtful; see the notes after them.", "structure": {"cell": {"a": 6.089, "c": 12.104}, "sites": [["Zn", "4a", 0, 0, 0], ["Ge", "4b", 0, 0, 0.5], ["Sb", "8d", 0.2455, 0.25, 0.125]], "relaxed_in": "r²SCAN+rVV10", "starting_structure": "a calculated one, made by putting other elements into a structure from the Materials Project or the Crystallography Open Database and relaxing it with the learned potential PET-OMat"}, "values": {"net_doping_per_cm3": [1e+18, 1e+19, 1e+20, 1e+21], "seebeck_coefficient_microvolt_per_K": {"300 K": [174, 179, 62, null], "600 K": [-81, 119, 121, null], "900 K": [-92, -26, 154, null]}, "seebeck_coefficient_with_scattering_by_density_of_states_microvolt_per_K": {"300 K": [-189, 13, 25, null], "600 K": [-81, -102, 37, null], "900 K": [-54, -60, 9, null]}, "seebeck_coefficient_by_axis_microvolt_per_K": {"a": {"300 K": [174, 181, 62, null], "600 K": [-83, 118, 120, null], "900 K": [-94, -27, 154, null]}, "c": {"300 K": [172, 176, 64, null], "600 K": [-78, 121, 122, null], "900 K": [-89, -22, 154, null]}}, "conductivity_over_relaxation_time_1e18_per_ohm_m_s": {"300 K": [0.15, 1.0, 8.7, null], "600 K": [1.2, 1.4, 8.4, null], "900 K": [3.5, 3.5, 8.3, null]}, "conductivity_over_relaxation_time_by_axis_1e18_per_ohm_m_s": {"a": {"300 K": [0.15, 1.0, 8.6, null], "600 K": [1.1, 1.4, 8.3, null], "900 K": [3.5, 3.4, 8.2, null]}, "c": {"300 K": [0.16, 1.0, 8.9, null], "600 K": [1.2, 1.4, 8.6, null], "900 K": [3.6, 3.5, 8.5, null]}}, "undoped_seebeck_coefficient_microvolt_per_K": {"300 K": -128, "600 K": -109, "900 K": -99}, "undoped_seebeck_coefficient_with_scattering_by_density_of_states_microvolt_per_K": {"300 K": -123, "600 K": -75, "900 K": -53}, "undoped_seebeck_coefficient_by_axis_microvolt_per_K": {"a": {"300 K": -134, "600 K": -110, "900 K": -101}, "c": {"300 K": -118, "600 K": -105, "900 K": -96}}, "undoped_conductivity_over_relaxation_time_1e18_per_ohm_m_s": {"300 K": 0.14, "600 K": 1.2, "900 K": 3.6}, "undoped_conductivity_over_relaxation_time_by_axis_1e18_per_ohm_m_s": {"a": {"300 K": 0.14, "600 K": 1.2, "900 K": 3.6}, "c": {"300 K": 0.15, "600 K": 1.2, "900 K": 3.6}}, "undoped_carriers_of_each_sign_per_cm3": {"300 K": 3.6e+17, "600 K": 4.6e+18, "900 K": 1.6e+19}, "fermi_level_below_the_valence_band_top_eV": {"300 K": [-0.03, 0.04, 0.19, null], "600 K": [-0.05, 0.0, 0.17, null], "900 K": [-0.04, -0.02, 0.14, null]}, "conductivity_mass_in_electron_masses": {"300 K": [0.27, 0.28, 0.32, null], "600 K": [0.3, 0.3, 0.34, null], "900 K": [0.33, 0.33, 0.35, null]}, "seebeck_mass_in_electron_masses": {"300 K": [0.36, 0.38, 0.46, null], "600 K": [0.42, 0.42, 0.5, null], "900 K": [0.49, 0.49, 0.55, null]}, "highest_power_factor_over_relaxation_time_1e10_W_per_m_K2_s": {"300 K": 4.6, "600 K": 17, "900 K": 36}, "doping_at_that_power_factor_per_cm3": {"300 K": 7e+20, "600 K": 8e+20, "900 K": 8e+20}, "seebeck_coefficient_at_that_power_factor_microvolt_per_K": {"300 K": 31, "600 K": 59, "900 K": 82}, "with_a_coefficient_of_at_least_100_microvolt_per_K": {"highest_power_factor_over_relaxation_time_1e10_W_per_m_K2_s": {"300 K": 3.7, "600 K": 13, "900 K": 33}, "doping_at_that_power_factor_per_cm3": {"300 K": 3e+19, "600 K": 2e+20, "900 K": 5e+20}, "seebeck_coefficient_at_that_power_factor_microvolt_per_K": {"300 K": 114, "600 K": 101, "900 K": 100}}, "gap_of_these_bands_eV": 0.05}, "ground_state": {"method": "r²SCAN+rVV10", "program": "dft", "energy_above_hull_meV_per_atom": 15, "magnetic_order": "none"}, "notes_on_the_results": {"notes": ["The undoped crystal's own electrons and holes change the coefficient by 10 μV/K or more up to 10¹⁸ per cm³ at 300 K, up to 10¹⁹ at 600 K and up to 10²⁰ at 900 K, and the second set's often at heavier doping and lower temperature too. Those values, of which some even have their sign reversed, hang on the gap, and on giving electrons and holes the same relaxation time. r²SCAN usually makes a gap too narrow. HSE06 gives these bands a gap of 0.47 eV.", "The bands have a gap of 0.05 eV, against a gap of 0.24 eV without spin–orbit coupling. A narrow gap or an overlap can change much with the method, and these results with it.", "Within 0.3 eV of their top, the valence bands have maxima at Γ (one valley) and at Γ (one valley, 0.03 eV lower).", "The sums count the calculated bands' states within 1.2 eV of the band edges, with BoltzTraP2's limit on the Fermi function's argument (fd._FD_XMAX) set to 60. For the second set, our script finds the mean squared velocity at each energy in bins of 0.005 meV, on up to eight randomly shifted k-meshes.", "BoltzTraP2 interpolated the bands from 219 k-points that symmetry leaves distinct, and misses further points near the edges by about 3 meV. As a check, the sums were repeated with those further points in the interpolation, and on a coarser mesh of the interpolated bands, each time with other random shifts. That changes the given tables of Seebeck coefficients and conductivities by 6% or less, with a coefficient's size taken as at least 86 μV/K and at most 500.", "A null Seebeck coefficient at one doping is where the Fermi level would lie over 0.5 eV beyond the gap, which wasn't calculated.", "The highest power factor is sought among the dopings of 10¹⁷ to 10²¹ per cm³ that give the coefficient the carriers' own sign, and leave the Fermi level within 0.5 eV of the gap. At 300, 600 and 900 K it is still rising at one of those limits. At 300, 600 and 900 K its coefficient is under 100 μV/K in size, so the carriers' own conduction of heat would leave a poor thermoelectric.", "The remaining notes are on the crystal's structure and ground state.", "In r²SCAN+rVV10, a gap as narrow as this crystal's is often half the real one, or less."]}, "run_times": {"this_property": ["r²SCAN single point, 2 runs (8 atoms): 6 s (75 k-points) and 12 s (200 k-points) on 4 vCPUs.", "r²SCAN single point with band energies, 3 runs (8 atoms, 5×5×5 k-mesh): from 10 s (bands at 13 k-points) to 24 s (bands at 70 k-points) on 4 vCPUs (AMD EPYC), summing to 45 s.", "r²SCAN+SOC single point with band energies, 4 runs (8 atoms, 75 k-points): from 19 s (bands at 27 k-points) to 54 s (bands at 104 k-points) on 16 vCPUs (AMD EPYC), summing to 2.4 min.", "BoltzTraP2, band interpolation and Boltzmann transport, 3 runs (8 atoms, 14 bands): from 32 s to 69 s (both of those: 219 irreducible k-points) on 4 vCPUs (AMD EPYC), summing to 2.5 min.", "BoltzTraP2, band interpolation and search for valleys (8 atoms, 14 bands, 219 irreducible k-points): 12 s on 4 vCPUs (AMD EPYC).", "Together these used 53 vCPU-minutes."]}}